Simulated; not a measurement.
{"formula": "BiInS", "space_group": "Pnma", "property": "relaxed structure and formation energy", "method": {"name": "r²SCAN+rVV10", "program": "our DFT code", "known_error": "On compounds with a large volume per atom in our tests, it missed measured formation enthalpies by 0.06 eV per atom and volumes by 1.7% on average. Its competing phases and elements may have used any of our builds. Put on one zero, their energies agreed within 0.13 meV per atom in nine of ten, but about one magnetic run in fifty ended in another state."}, "notes": ["A learned potential took the relaxation's first steps, and DFT finished it. No distortion of lower symmetry was looked for, except any that an order of spins or orbitals brings, so the crystal may be unstable against one.", "The values with spin–orbit coupling rest on a further run, with no atom moved. All the others leave it out. In our tests on six compounds, our DFT code and VASP differed by 0.01 eV per atom on average in the coupling's effect on the formation energy.", "The hull is built from a list of measured and predicted phases of these elements, in the same method. Most of those were relaxed by a learned potential and then loosely by DFT, which in a few left the potential's cell as it was.", "Without spin–orbit coupling, which lowers free atoms of Tl, Pb, Bi and Po, the cohesive energy is too high.", "The formation energy is relative to rhombohedral Bi, fcc In and orthorhombic S₈.", "Its two gaps alone don't show whether spin–orbit coupling has inverted the bands.", "Without spin–orbit coupling, the gap in r²SCAN+rVV10 of a compound of Pb, Bi or Po can be far wider than the real one, as it is in PbTe and Bi₂Te₃.", "With spin–orbit coupling a gap in r²SCAN+rVV10 is usually too narrow, unless the bands are inverted, so it needn't be nearer the real one than the gap without."], "caution": "Some of these results are doubtful; see the notes after them.", "structure": {"cell": {"a": 17.024, "b": 4.121, "c": 4.923}, "sites": [["Bi", "4c", 0.0358, 0.25, 0.1834], ["In", "4c", 0.1755, 0.25, 0.856], ["S", "4c", 0.314, 0.25, 0.043]], "relaxed_in": "r²SCAN+rVV10", "before_relaxation": {"source": "a guess, made by putting other elements into another crystal's structure, and relaxing or resizing it with learned potentials", "space_group": "Pnma", "cell": {"a": 17.005, "b": 4.089, "c": 5.121}, "sites": [["Bi", "4c", 0.0351, 0.25, 0.1808], ["In", "4c", 0.1773, 0.25, 0.8748], ["S", "4c", 0.3153, 0.25, 0.0672]]}}, "values": {"formation_energy_eV_per_atom": -0.477, "energy_above_hull_meV_per_atom": 0, "cohesive_energy_eV_per_atom": 3.23, "band_gap_eV": 0.84, "gap_is_direct": false, "least_direct_gap_eV": 1.08, "density_g_per_cm3": 6.84, "volume_Å3_per_atom": 28.78, "magnetic_order": "none", "formation_energy_with_spin_orbit_eV_per_atom": -0.459, "band_gap_with_spin_orbit_eV": 0.46, "least_direct_gap_with_spin_orbit_eV": 0.61, "dimensions_of_bonding": 3, "is_polar": false, "nearest_neighbours_Å": {"In–S": 2.53, "Bi–In": 2.87}, "neighbours": {"Bi": "1 In at 2.87 Å and 2 Bi at 3.00 Å", "In": "3 S (1 at 2.53 and 2 at 2.58 Å) and 1 Bi at 2.87 Å [InS₃Bi tetrahedron, angles 99 to 125°]", "S": "3 In (1 at 2.53 and 2 at 2.58 Å)"}, "lowest_mixture_of_other_formulas": [{"formula": "InS", "space_group": "Pnnm", "share_of_atoms": 0.667, "formation_energy_eV_per_atom": -0.706, "structure_is_from": "the Materials Project"}, {"formula": "Bi", "share_of_atoms": 0.333}], "energy_above_that_mixture_meV_per_atom": -6}, "notes_on_the_results": {"notes": ["Through its 3 S, In shares corners with 6 In (In–S–In 106°). That count leaves out Bi.", "Learned potentials relaxed some other structures of this formula and put them higher, and DFT didn't calculate them, so one may still be lower.", "No moments survive from a start with parallel spins.", "The band gap is indirect, from the zone-boundary point k = (0.5, 0, 0.5) to a point near k = (0, 0, 0.2). The least direct gap lies at a point near k = (0, 0, 0.21). Here k is in the reciprocal axes of the conventional cell."]}, "run_times": {"relaxation_and_ground_state": ["The learned potential PET-MAD, first guess at the structure, which DFT may not use (12 atoms): 12 s on 4 vCPUs (AMD EPYC).", "Our DFT code, r²SCAN+rVV10 single point, 3 runs (12 atoms): from 9 s (40 k-points) to 21 s (120 k-points) on 4 vCPUs (AMD EPYC), summing to 45 s.", "Our DFT code, r²SCAN+rVV10 relaxation (12 atoms, 24 k-points, 9 steps): 25 s on 4 vCPUs (AMD EPYC).", "Our DFT code, r²SCAN+rVV10 single point with band energies (12 atoms, 64 k-points, bands at 81 k-points): 11 s on 16 vCPUs (AMD EPYC).", "Our DFT code, r²SCAN+rVV10 single point with band energies, 2 runs (12 atoms, 64 k-points): 13 s (bands at 7 k-points) and 21 s (bands at 18 k-points) on 4 vCPUs (AMD EPYC).", "Our DFT code, r²SCAN+rVV10+SOC single point with band energies, 2 runs (12 atoms, 40 k-points): 14 s (with a search for the band edges over many further k-points) and 17 s (bands at 14 k-points) on 16 vCPUs (AMD EPYC).", "Together these used 19 vCPU-minutes."]}}